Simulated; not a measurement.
{"formula": "VSe2F5", "space_group": "P-1", "property": "electric field gradients and quadrupole couplings", "method": {"name": "r²SCAN+U+rVV10 (U = 1 eV on V)", "program": "dft", "known_error": "In our tests on 74 crystals, none a known magnet or with a U, 83 quadrupole couplings lay typically 10% from the measured ones, but small ones can be far off, and in four salts with nearly degenerate d orbitals Fe's Mössbauer splittings were mostly 1.6 to 3 times too large."}, "notes": ["The gradients are for atoms at rest. Vzz is the tensor's principal value of largest size. A coupling is the size of eQVzz/h, for the isotope's tabulated quadrupole moment Q (Stone, IAEA, INDC(NDS)-0833, 2021). A site's number counts its element's sites in the structure's order.", "The gradients are those of the magnetic state, whose order, uneven filling of the orbitals or slight distortion can give a site a gradient or an asymmetry that the structure's symmetry forbids. Where it makes a site's atoms differ, the largest is given. An NQR line leaves out the hyperfine field of that order, which would split it.", "The remaining notes are on the crystal's structure and ground state.", "The crystal's structure is within 0.1 Å of space group C2/m.", "In our tests on five chlorides and bromides, the gap in r²SCAN with a U was up to 1.5 eV too narrow. We have tested no fluoride, whose gap may be several eV too narrow.", "r²SCAN+U+rVV10 can choose the wrong magnetic order, or give one to a crystal that really has none.", "A U can give moments to a compound with one d electron that really has none, as it does the metal SrVO₃, and VO₂, whose ions really pair."], "caution": "The crystal's structure or ground state is in some doubt; see the notes after the results.", "structure": {"cell": {"a": 3.729, "b": 5.662, "c": 6.331, "alpha": 91.44, "beta": 90.23, "gamma": 109.06}, "sites": [["V", "1a", 0, 0, 0], ["Se", "2i", 0.318, 0.6338, 0.5438], ["F", "1d", 0.5, 0, 0], ["F", "2i", 0.1595, 0.3214, 0.954], ["F", "2i", 0.0345, 0.0676, 0.293]], "relaxed_in": "r²SCAN+U+rVV10 (U = 1 eV on V)", "starting_structure": "a calculated one from the Alexandria database"}, "values": {"sites": {"V": {"Vzz_1e21_V_per_m2": -2.93, "asymmetry": 0.19, "Vzz_axis": "towards a neighbouring F", "isotope": "51V", "quadrupole_coupling_size_MHz": 3.68, "highest_NQR_line_MHz": 0.786}, "Se": {"Vzz_1e21_V_per_m2": -37.7, "asymmetry": 0.58}, "F1": {"Vzz_1e21_V_per_m2": 12.5, "asymmetry": 0.17}, "F2": {"Vzz_1e21_V_per_m2": 3.6, "asymmetry": 0.24}, "F3": {"Vzz_1e21_V_per_m2": 7.18, "asymmetry": 0.25}}}, "ground_state": {"method": "r²SCAN+U+rVV10", "program": "dft", "energy_above_hull_meV_per_atom": 81, "magnetic_order": "antiferromagnetic"}, "notes_on_the_results": {"notes": ["The remaining notes are on the crystal's structure and ground state.", "The crystal's relaxation moved far from the starting structure.", "The electrons with a U may settle in several states, and this is the lowest that a search found in this cell."]}, "run_times": {"this_property": ["r²SCAN+U+rVV10 single point with electric field gradients (16 atoms, 384 k-points, spin-polarised): 65 s on 16 vCPUs (AMD EPYC).", "r²SCAN+U+rVV10 single point (16 atoms, 384 k-points, spin-polarised): 96 s on 16 vCPUs (AMD EPYC).", "Together these used 43 vCPU-minutes."]}}